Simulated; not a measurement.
{"formula": "RaCl2", "space_group": "Fm-3m", "property": "refractive index and optical absorption", "method": {"name": "r²SCAN+rVV10 by independent particles, moved to HSE06's gap, without excitons, local fields, phonons or spin–orbit coupling", "program": "dft", "known_error": "In our tests on 54 crystals with direct gaps over 1.2 eV, it missed the refractive index measured below the gap by 3% on average, while Abbe numbers were about a quarter too high, and absorption near the edge was often only half the measured."}, "notes": ["The onsets rest on HSE06's gap, which is too narrow in such halides, and leave out excitons, which lower a real edge and so take back part of that error. In our tests on five, that gap lay from 1.5 eV under the measured edge of absorption to 0.3 above it.", "The remaining notes are on the crystal's structure and ground state.", "Nearly all the compounds of Ra from which the hull is built are copies of like elements' compounds, so a missing competing phase is likelier than usual.", "The gap of a halide in r²SCAN+rVV10 is typically 25 to 35% too narrow, by our tests."], "caution": "Some of these results are doubtful; see the notes after them.", "values": {"refractive_index_at_long_wavelengths": 1.69, "electronic_permittivity": 2.86, "refractive_index_at_589_nm": 1.71, "abbe_number": 49, "onset_of_direct_absorption_at_1_per_μm_eV": 6.59, "onset_above_band_gap_eV": 0.07, "onset_of_direct_absorption_at_10_per_μm_eV": 7.32, "direct_absorption_at_589_nm_per_μm": 0, "efficiency_of_an_ideal_solar_cell_0.5_μm_thick_by_direct_absorption_percent": 0.0}, "structure": {"cell": {"a": 7.476}, "sites": [["Ra", "4a", 0, 0, 0], ["Cl", "8c", 0.25, 0.25, 0.25]], "relaxed_in": "r²SCAN+rVV10", "starting_structure": "a guess, made by putting other elements into another crystal's structure, with its cell estimated from like compounds, by learned potentials and a fit to DFT's volumes"}, "ground_state": {"method": "r²SCAN+rVV10", "program": "dft", "energy_above_hull_meV_per_atom": 15, "magnetic_order": "none"}, "notes_on_the_results": {"notes": ["Every transition is moved up by 0.82 eV, which makes the least direct gap 6.58 eV, as in HSE06. The band gap in HSE06 is 6.52 eV, and without phonons nothing is absorbed between the two.", "The transition across r²SCAN+rVV10's least direct gap, at Γ, is allowed: its Kane energy 2|p|²/m is 8.63 eV, as a mean over polarisations. That is summed over the 3 transitions within about 0.03 eV of the lowest.", "Up to 14 eV, the mean ε₂, smoothed by 0.1 eV, has peaks of 3.5 at 8.1 eV, 6.2 at 9.0 eV and 6.2 at 11.1 eV.", "Spin–orbit coupling, which is left out, narrows the least direct gap by 0.10 eV, and may move the onsets by as much.", "The remaining notes are on the crystal's structure and ground state.", "The crystal lies 15 meV per atom above another structure of this formula, one built by analogy with a form of BaCl₂, in space group Pnma."]}, "run_times": {"this_property": ["HSE06 single point with band energies (3 atoms, 4×4×4 k-mesh, bands at 2 k-points): 6 s on 16 vCPUs (AMD EPYC).", "r²SCAN+rVV10 single point with independent-particle optics, 2 runs (3 atoms, 6×6×6 k-mesh): 5 s (1 k-point for the optics, 17 empty bands) and 13 s (26 empty bands, k·p interpolation between the k-points) on 4 vCPUs (AMD EPYC).", "Together these used 2.8 vCPU-minutes."]}}